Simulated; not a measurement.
{"formula": "C4H4N6", "space_group": "Fdd2", "property": "effective masses", "method": {"name": "r²SCAN+rVV10 without spin–orbit coupling or phonons, as the bare bands' conductivity masses, averaged over each edge's carriers at 300 K", "program": "The DFT code and BoltzTraP2 26.3.1"}, "notes": ["A carrier's mass is the harmonic mean over directions.", "The distance to the next band is the least at one k-point, among the states within 0.1 eV of the edge.", "Coordinates of k are in the reciprocal axes of the conventional cell.", "The remaining notes are on the crystal's structure and ground state.", "In a crystal of molecules, the gap in r²SCAN+rVV10 was typically 35 to 45% narrower than by G₀W₀ in our tests."], "values": {"electron_mass_mₑ": 6.0, "electron_masses_by_direction_mₑ": {"along c": 3.2, "along b": 7.6, "along a": 19}, "electron_density_of_states_mass_mₑ": 8.3, "effective_density_of_conduction_states_at_300_K_per_cm3": 6e+20, "conduction_bottom_at": "near k = (0, 0, 0.42)", "distance_to_the_next_conduction_band_eV": 0.0, "hole_mass_mₑ": 6.8, "hole_masses_by_direction_mₑ": {"along c": 3.7, "along a": 7.3, "along b": 28}, "hole_density_of_states_mass_mₑ": 10, "effective_density_of_valence_states_at_300_K_per_cm3": 7.9e+20, "valence_top_at": "near k = (0, 0, 0.42)", "distance_to_the_next_valence_band_eV": 0.0}, "structure": {"cell": {"a": 13.365, "b": 16.91, "c": 5.045}, "sites": [["C", "16b", 0.0142, 0.1631, 0], ["C", "16b", 0.043, 0.09, 0.9106], ["H", "16b", 0.032, 0.2208, 0.922], ["H", "16b", 0.0892, 0.0698, 0.7487], ["N", "16b", 0.0024, 0.4598, 0.5824], ["N", "16b", 0.0452, 0.3468, 0.7167], ["N", "16b", 0.0563, 0.4214, 0.7689]], "relaxed_in": "r²SCAN+rVV10", "starting_structure": "a measured one from the Crystallography Open Database"}, "ground_state": {"method": "r²SCAN+rVV10", "program": "dft", "energy_above_hull_meV_per_atom": 451, "magnetic_order": "none"}, "notes_on_the_results": {"notes": ["The remaining notes are on the crystal's structure and ground state.", "Another structure of this formula, a measured one (COD 4301453) in space group Pnma, made of separate C₄N₅ and NH₄ groups, lies 163 meV per atom below the crystal."], "on_the_method": {"known_error": "We have no test on crystals of molecules or on bands as narrow as its electrons' and holes', whose masses depend strongly on the functional, and whose real carriers often hop as small polarons."}}, "run_times": {"this_property": ["r²SCAN+rVV10 single point with band energies, 5 runs (28 atoms, 45 k-points): from 11 s (bands at 44 k-points) to 24 s (bands at 320 k-points) on 16 vCPUs (AMD EPYC), summing to 90 s.", "r²SCAN+rVV10 single point with band energies (28 atoms, 45 k-points, bands at 2 k-points): 11 s on 4 vCPUs (AMD EPYC).", "BoltzTraP2, band interpolation and Boltzmann transport (28 atoms, 10 bands, 331 irreducible k-points): 4 s on 4 vCPUs (AMD EPYC).", "Together these used 25 vCPU-minutes."]}}